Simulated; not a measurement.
{"formula": "Ba2RhIrZn6", "space_group": "R-3m", "property": "Mössbauer parameters", "of": {"nucleus": "193Ir"}, "method": {"name": "r²SCAN", "program": "dft", "known_error": "These runs use's own PAW data, which differ from the ground state's."}, "notes": ["Spin–orbit coupling is left out, which can move the gradients at and beside Ir. In our tests it moved some heavy elements' by next to nothing, and Bi's in Bi₂Se₃ by over half."], "values": {"sites": {"Ir": {"isomer_shift_mm_per_s": 0.53, "quadrupole_splitting_mm_per_s": 1.54, "Vzz_1e21_V_per_m2": 9.99, "asymmetry": 0, "Vzz_axis": "along c"}}}, "structure": {"cell": {"a": 6.722, "c": 17.06}, "sites": [["Ba", "6c", 0, 0, 0.2869], ["Rh", "3a", 0, 0, 0], ["Ir", "3b", 0, 0, 0.5], ["Zn", "18h", 0.1428, 0.8572, 0.1053]], "relaxed_in": "r²SCAN", "starting_structure": "a calculated one from the Alexandria database"}, "ground_state": {"method": "r²SCAN", "program": "dft", "energy_above_hull_meV_per_atom": 0, "magnetic_order": "none"}, "notes_on_the_results": {"notes": ["The parameters are for atoms at rest. Velocities are for the γ ray of 73 keV. The splitting has the sign of eQVzz, for the ground level's tabulated quadrupole moment Q of +751 mb (Stone, IAEA, INDC(NDS)-0833, 2021).", "By Löwdin's projections in the DFT code, Ir's d orbitals hold 8.55 electrons, and dxy + dx²−y² − (dxz + dyz)/2 − dz² is −0.06, with z along the axis of Vzz. These counts move charge from anions to cations, so they compare only between sites with like neighbours, and to about 0.03 electron. A positive imbalance makes Vzz more positive, but uneven p orbitals, which aren't counted, often outweigh it.", "The isomer shift is against Ir metal, from the density at the nucleus by a straight line that is fitted to the measured shifts of 7 sites. So few sites make the known error itself unsure, and five of them are complex ions, which we calculated in salts of our own choice."]}, "run_times": {"this_property": ["r²SCAN single point with electric field gradients (10 atoms, 12×12×12 k-mesh): 1.8 min on 4 vCPUs (Intel Xeon).", "r²SCAN single point with electric field gradients on a coarser k-mesh as a check (10 atoms, 1,024 k-points): 77 s on 4 vCPUs (Intel Xeon).", "r²SCAN single point (10 atoms, 432 k-points): 30 s on 4 vCPUs (AMD EPYC).", "Together these used 14 vCPU-minutes."]}}